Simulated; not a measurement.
{"formula": "YPd2Bi", "space_group": "Fm-3m", "property": "surface energy and work function", "of": {"face": "(1 1 1)", "termination": "half a plane of Bi, with Pd at 0.99 Å beneath it as cut"}, "method": {"name": "r²SCAN on a slab", "program": "dft", "known_error": "In our r²SCAN tests, work functions were 0.2 eV too low on average and up to 0.7 (37 faces of 16 crystals), and five elements' mean surface energies within 21% of measurement; compounds' are untested."}, "notes": ["The surface stress is rough: in our test on one face of a metal, it went from 0.8 to 1.9 N/m with the mesh and the thickness.", "The cut leaves half of one plane on each side, and a face that ends in a whole plane can have very different values.", "The cut breaks 19.4 Pd–Bi (2.98 Å), 14.6 Y–Bi (3.45 Å) and 9.7 Y–Pd (2.98 Å) bonds per nm², besides 14.6 Pd–Pd (3.45 Å) contacts, for the two new faces together.", "The slab is bare and stoichiometric. A learned potential (PET-OMat) chose its cut and starting positions, from which r²SCAN relaxed it, with its middle held. A reconstruction may have been missed, and no other thickness was tried.", "The values leave out spin–orbit coupling."], "caution": "Some of these results are doubtful; see the notes after them.", "structure": {"cell": {"a": 6.893}, "sites": [["Y", "4a", 0, 0, 0], ["Pd", "8c", 0.25, 0.25, 0.25], ["Bi", "4b", 0.5, 0.5, 0.5]], "relaxed_in": "r²SCAN", "starting_structure": "a calculated one from the Materials Project", "slab": {"atoms": 32, "thickness_A": 15.9, "surface_cell": {"a": 4.87, "b": 8.44, "gamma": 90.0}}}, "values": {"surface_energy_J_per_m2": 0.97, "work_function_eV": 4.48, "tensile_surface_stress_averaged_over_directions_N_per_m": 1.5, "outer_atoms_move_out_from_slab_middle_A": {"Bi": -0.11}}, "ground_state": {"method": "r²SCAN", "program": "dft", "energy_above_hull_meV_per_atom": 107, "magnetic_order": "none"}, "notes_on_the_results": {"notes": ["Relaxed in a learned potential, the crystal itself gains a little by distorting, which may have lowered this surface energy by up to 0.05 J/m²."]}, "run_times": {"this_property": ["The learned potential PET-OMat, first guess at the structure, which DFT may not use (4 atoms): 9 s on 4 vCPUs (Intel Xeon).", "The learned potential PET-OMat, screening and relaxations of candidate slabs, 3 runs (at most 112 atoms): from 33 s (1 face) to 89 s (8 faces) on 16 vCPUs (Intel Xeon), summing to 2.8 min.", "r²SCAN relaxation in a fixed cell, 4 runs (cell with vacuum): from 29 s (20 atoms, 64 k-points, 5 steps) to 66 s (40 atoms, 32 k-points, 6 steps) on 16 vCPUs (AMD EPYC), summing to 3.0 min.", "r²SCAN single point, 6 runs: from 25 s (20 atoms, 144 k-points, cell with vacuum) to 75 s (32 atoms, 84 k-points, cell with vacuum) on 16 vCPUs (AMD EPYC), summing to 4.4 min.", "r²SCAN single point, 2 runs (4 atoms): 35 s (2,736 k-points) and 54 s (2,592 k-points) on 4 vCPUs (AMD EPYC).", "Together these used 2.8 vCPU-hours.", "These runs were for 4 cuts of its faces together."]}}